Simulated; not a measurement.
{"material": "amorphous SiO₂/largely crystalline HfO₂ with an oxide layer of Eu", "family": "dipole layers between amorphous silica and largely crystalline hafnia", "design": {"dopant": "Eu", "codopant": null, "share": 50}, "added_cations_1e14_per_cm2": {"Eu": 7.26}, "method": "Learned potentials made this structure. NEP89 quenched the two films, and PET-MAD relaxed them, and then, with every mass set to 25 u, melted the middle of the stack at 5000 K, held it at 3200 K for 4.5 ps, cooled it to 1400 K in 9 ps and then to 100 K, and relaxed it. r²SCAN in VASP at 420 eV (PAW, Γ point, dipole correction) then relaxed it for up to 12 steps, towards 0.12 eV/Å. Atoms tagged 0 stayed where the potentials put them, and those tagged 2 moved as one body. A threshold shift is the vacuum step of a blank, which is the same stack with a layer of HfO₂, less this stack's. The learned potential is poor for open 4f shells, so it melted Y in place of Eu, and only the DFT relaxation tells the two apart. There Eu is trivalent, with its 4f electrons held in the core, so their levels are left out of the gap. Our DFT code has no PAW file of Eu, Gd or Yb with 4f in the core, so VASP calculated these cells. The undoped ones are our DFT code's.", "check_against_measurements": "This method missed its check: for six elements, differences between mean shifts were 0.32 V off, where 0.25 was allowed and predicting no change gives 0.44. That supports a large change's direction, and not its size. The other quantities are unchecked. No measured shift was compared for Eu.", "limits": "There is no silicon channel, gate metal or fixed charge, and the layer was put at the interface by hand. The potentials have no explicit long-range electrostatics. PET-MAD's energies favour large dipoles more than r²SCAN's do, so it probably exaggerates differences between layers. The slab's free faces can set its gap. The melt's height is fixed by an assumed volume for each oxide, which the added thickness mostly repeats.", "note": "This is one small glass. Its step scatters from glass to glass by 0.6 to 1.2 V, depending on the layer, so only the mean of many is a prediction. A state's shares are of its weight inside VASP's PAW spheres, and another division would give other shares.", "zero_of_the_shifts": "The blank only adds HfO₂ to HfO₂, which should shift nothing, yet its vacuum step lies 0.26 ± 0.05 V from that of the stack with no layer, for an unknown cause. So the zero of these shifts is unsure by about that much, and those from the blank were mostly more negative than the measured ones.", "threshold_shift_of_all_cells_V": {"mean": -0.406, "standard_error": 0.071, "cells": 128, "mean_from_the_stack_with_no_layer": -0.141}, "r2SCAN": {"vacuum_step_hafnia_less_silica_eV": -1.732, "slab_gap_eV": 3.677, "highest_filled_state_shares": {"O": 0.94, "Si": 0.0, "Hf": 0.0, "Eu": 0.06}, "lowest_empty_state_shares": {"O": 0.15, "Si": 0.0, "Hf": 0.85, "Eu": 0.0}, "threshold_shift_V": 0.443, "largest_force_left_eV_per_angstrom": 0.786, "dopants": {"Eu": {"effective_coordination_number": 5.38, "oxygen_bond_angstrom": 2.319, "share_of_its_oxygens_on_Si": 0.47, "share_of_its_oxygens_on_Hf": 0.5}}, "Si_O_Si_bridges": 41, "oxygens_on_one_Si": 14, "O_O_bonds": 0}, "structure_from_the_learned_potentials": {"cell_angstrom": [10.5, 10.5, 29.0], "elements": "O O O Si O Si Si Si Si O O O Si O O Si O O Si O Si O O Si O Si O Si O Si O O O O O Si O O Si O Si O O O O O O Si O O O O O O O Si O Si Si Si Si O Si O O O O O Si O O O O Hf O Hf Hf O O O O O O O O O Hf Hf O O O Hf O Hf O O O O Hf O Hf O O O Hf O Hf Hf O O O O Hf Hf Hf O Hf Hf O Hf O O O Hf Hf Hf O O O Hf O Hf O O O O O O O O Hf O O O O Eu Eu Eu O Eu O Eu O O O Eu Eu O O O Eu O O O", "tags": "10100111100101111100001100001000111111010101001000010001111010110101010022122122122221112121112222212211211121221221111211112212122111212111122211111111111111111111", "positions_angstrom": [[2.867, 5.366, 10.026], [8.64, 5.703, 7.453], [1.809, 9.737, 9.129], [5.654, 4.928, 6.643], [6.681, 10.021, 8.752], [5.405, 0.454, 8.754], [2.862, 2.401, 13.037], [3.178, 6.506, 11.155], [1.61, 4.811, 9.161], [6.353, 4.644, 8.089], [8.553, 8.902, 7.334], [9.931, 10.284, 14.284], [1.719, 0.686, 8.434], [5.602, 0.811, 12.988], [9.018, 3.689, 12.224], [8.944, 0.828, 10.682], [3.855, 8.086, 15.891], [7.958, 0.516, 11.865], [2.967, 1.622, 5.865], [2.766, 3.223, 5.554], [8.082, 9.222, 8.832], [2.188, 3.916, 7.922], [8.037, 7.962, 9.894], [0.919, 2.441, 10.808], [8.873, 7.211, 5.306], [7.969, 4.474, 8.3], [9.904, 9.843, 5.294], [2.728, 4.519, 6.507], [8.501, 2.221, 10.034], [0.227, 0.651, 5.835], [0.451, 7.987, 6.675], [4.494, 1.259, 5.371], [6.507, 3.036, 11.573], [9.174, 10.223, 9.531], [8.094, 4.618, 9.893], [3.064, 8.723, 8.974], [1.784, 1.74, 9.657], [7.215, 6.852, 12.238], [8.563, 2.838, 5.912], [1.518, 3.013, 12.222], [8.208, 5.837, 5.882], [5.276, 1.114, 10.203], [2.876, 1.287, 7.459], [9.065, 8.714, 12.334], [8.455, 3.114, 7.526], [5.592, 3.574, 5.778], [2.132, 6.177, 12.353], [9.53, 8.482, 6.121], [0.432, 0.506, 7.45], [6.58, 5.996, 5.835], [1.726, 0.815, 5.172], [3.098, 7.973, 10.415], [4.114, 5.325, 6.769], [0.811, 6.047, 8.461], [7.326, 1.817, 5.496], [8.529, 7.462, 11.414], [5.658, 8.673, 13.315], [0.37, 4.2, 16.148], [5.746, 7.104, 12.888], [1.43, 6.865, 7.209], [5.44, 1.785, 11.698], [1.761, 5.754, 6.058], [7.995, 3.43, 11.03], [0.594, 3.922, 10.122], [8.563, 4.352, 5.226], [4.659, 6.543, 11.797], [5.712, 1.647, 7.61], [4.266, 9.751, 8.577], [5.797, 2.002, 6.039], [9.748, 6.433, 11.461], [2.737, 7.598, 7.84], [9.898, 2.016, 5.531], [8.182, 3.142, 22.014], [9.655, 10.141, 23.399], [9.434, 4.832, 16.599], [9.657, 3.141, 23.399], [1.818, 8.391, 22.296], [6.51, 8.457, 20.052], [0.451, 4.889, 23.766], [2.931, 6.641, 22.011], [9.3, 2.824, 18.511], [5.652, 6.643, 21.817], [8.51, 1.392, 23.827], [3.259, 4.891, 23.825], [8.18, 6.644, 22.015], [6.546, 4.984, 16.415], [5.455, 3.143, 19.663], [2.763, 8.613, 17.519], [0.45, 8.392, 23.769], [6.257, 0.091, 18.007], [5.651, 10.141, 21.818], [5.452, 10.284, 19.817], [3.737, 5.373, 16.232], [0.478, 6.682, 19.637], [0.405, 3.14, 21.811], [5.699, 1.391, 23.774], [2.933, 3.141, 22.01], [8.511, 8.393, 23.828], [4.405, 3.14, 23.401], [4.518, 6.97, 18.171], [7.068, 1.392, 22.303], [3.258, 1.392, 23.824], [3.289, 3.362, 14.233], [1.1, 1.433, 19.928], [7.07, 4.892, 22.301], [0.944, 5.218, 14.956], [5.8, 6.509, 19.676], [0.32, 9.978, 19.635], [0.402, 10.14, 21.812], [7.224, 6.607, 18.238], [0.403, 6.642, 21.812], [8.512, 4.894, 23.826], [5.659, 6.81, 16.3], [7.066, 8.392, 22.304], [1.82, 4.889, 22.296], [5.128, 1.358, 15.733], [3.075, 5.095, 18.076], [4.217, 1.043, 17.407], [2.237, 8.615, 13.822], [4.402, 10.141, 23.402], [9.7, 8.058, 19.124], [6.9, 4.802, 20.125], [1.72, 4.882, 20.106], [8.064, 4.696, 17.992], [1.819, 1.392, 22.295], [9.656, 6.642, 23.398], [1.588, 8.418, 20.227], [5.7, 4.89, 23.771], [1.823, 6.787, 18.033], [4.403, 6.64, 23.401], [5.654, 3.14, 21.817], [7.982, 1.335, 18.319], [1.278, 4.063, 17.622], [0.277, 2.684, 15.646], [3.258, 8.391, 23.823], [3.899, 9.676, 18.68], [0.45, 1.392, 23.766], [6.812, 1.419, 20.216], [2.837, 0.053, 16.36], [8.926, 10.484, 19.425], [0.418, 3.364, 19.544], [2.93, 10.141, 22.011], [8.179, 10.142, 22.015], [5.698, 8.391, 23.776], [2.421, 0.855, 13.375], [2.81, 6.514, 14.474], [0.688, 9.673, 12.765], [3.998, 10.03, 14.31], [4.019, 3.096, 17.623], [0.153, 4.969, 12.661], [6.746, 3.028, 18.105], [0.316, 0.598, 16.025], [10.476, 1.166, 11.287], [4.396, 4.881, 19.632], [5.281, 6.276, 14.25], [7.975, 8.758, 17.931], [4.984, 3.586, 15.581], [0.975, 9.651, 17.76], [8.757, 0.291, 16.828], [9.674, 5.136, 19.41], [7.648, 9.931, 13.597], [3.97, 2.481, 11.863], [6.956, 8.243, 16.051], [4.319, 1.484, 19.593]]}, "structure_after_r2SCAN": {"cell_angstrom": [10.5, 10.5, 29.0], "elements": "O O O Si O Si Si Si Si O O O Si O O Si O O Si O Si O O Si O Si O Si O Si O O O O O Si O O Si O Si O O O O O O Si O O O O O O O Si O Si Si Si Si O Si O O O O O Si O O O O Hf O Hf Hf O O O O O O O O O Hf Hf O O O Hf O Hf O O O O Hf O Hf O O O Hf O Hf Hf O O O O Hf Hf Hf O Hf Hf O Hf O O O Hf Hf Hf O O O Hf O Hf O O O O O O O O Hf O O O O Eu Eu Eu O Eu O Eu O O O Eu Eu O O O Eu O O O", "tags": "10100111100101111100001100001000111111010101001000010001111010110101010022122122122221112121112222212211211121221221111211112212122111212111122211111111111111111111", "positions_angstrom": [[2.816, 5.312, 10.032], [8.64, 5.703, 7.453], [1.834, 9.739, 9.142], [5.654, 4.928, 6.643], [6.681, 10.021, 8.752], [5.406, 0.459, 8.726], [2.847, 2.793, 13.036], [3.032, 6.538, 11.073], [1.563, 4.785, 9.137], [6.353, 4.644, 8.089], [8.553, 8.902, 7.334], [9.992, 10.287, 14.002], [1.719, 0.686, 8.434], [5.603, 0.858, 12.876], [8.915, 3.678, 12.237], [8.923, 0.882, 10.643], [3.906, 8.441, 15.619], [7.993, 0.539, 11.838], [2.967, 1.622, 5.865], [2.766, 3.223, 5.554], [8.082, 9.222, 8.832], [2.188, 3.916, 7.922], [7.973, 7.937, 9.82], [0.906, 2.477, 10.753], [8.873, 7.211, 5.306], [7.969, 4.474, 8.3], [9.904, 9.843, 5.294], [2.728, 4.519, 6.507], [8.433, 2.248, 9.989], [0.227, 0.651, 5.835], [0.451, 7.987, 6.675], [4.494, 1.259, 5.371], [6.427, 3.098, 11.492], [9.187, 10.199, 9.564], [8.095, 4.649, 9.885], [3.101, 8.743, 8.918], [1.819, 1.735, 9.663], [7.016, 6.63, 11.939], [8.563, 2.838, 5.912], [1.491, 3.175, 12.11], [8.208, 5.837, 5.882], [5.21, 1.13, 10.162], [2.876, 1.287, 7.459], [8.735, 8.552, 12.386], [8.455, 3.114, 7.526], [5.592, 3.574, 5.778], [1.82, 6.442, 12.134], [9.53, 8.482, 6.121], [0.432, 0.506, 7.45], [6.58, 5.996, 5.835], [1.726, 0.815, 5.172], [3.216, 7.973, 10.331], [4.114, 5.325, 6.769], [0.811, 6.047, 8.461], [7.326, 1.817, 5.496], [8.355, 7.368, 11.326], [5.628, 8.691, 12.996], [0.391, 4.619, 15.918], [5.696, 7.111, 12.722], [1.43, 6.865, 7.209], [5.382, 1.845, 11.623], [1.761, 5.754, 6.058], [7.937, 3.459, 11.002], [0.493, 3.883, 9.997], [8.563, 4.352, 5.226], [4.374, 6.461, 11.979], [5.712, 1.647, 7.61], [4.278, 9.765, 8.487], [5.797, 2.002, 6.039], [9.678, 6.478, 11.368], [2.737, 7.598, 7.84], [9.898, 2.016, 5.531], [8.259, 3.662, 21.633], [9.733, 10.661, 23.017], [9.449, 5.251, 16.32], [9.735, 3.661, 23.018], [1.896, 8.911, 21.914], [6.638, 8.957, 19.742], [0.529, 5.409, 23.385], [3.009, 7.161, 21.63], [9.324, 3.341, 18.24], [5.73, 7.163, 21.436], [8.588, 1.912, 23.446], [3.337, 5.411, 23.444], [8.257, 7.164, 21.634], [6.666, 5.488, 16.235], [5.529, 3.611, 19.3], [2.88, 9.04, 17.282], [0.528, 8.912, 23.388], [6.385, 0.561, 17.634], [5.729, 10.661, 21.436], [5.614, 10.768, 19.451], [3.87, 5.823, 16.088], [0.562, 7.187, 19.295], [0.482, 3.66, 21.43], [5.777, 1.91, 23.393], [3.011, 3.661, 21.629], [8.588, 8.913, 23.446], [4.483, 3.66, 23.02], [4.566, 7.537, 17.934], [7.146, 1.912, 21.921], [3.336, 1.912, 23.443], [3.302, 4.092, 13.904], [1.177, 1.94, 19.58], [7.148, 5.412, 21.92], [0.992, 5.684, 14.824], [5.888, 7.032, 19.345], [0.411, 10.485, 19.259], [0.48, 10.66, 21.431], [7.272, 7.151, 17.897], [0.48, 7.162, 21.431], [8.589, 5.414, 23.445], [5.714, 7.258, 16.104], [7.144, 8.912, 21.923], [1.898, 5.409, 21.914], [5.208, 1.868, 15.485], [3.109, 5.5, 17.849], [4.295, 1.502, 17.115], [2.247, 8.873, 13.468], [4.48, 10.66, 23.021], [9.794, 8.578, 18.868], [6.993, 5.304, 19.749], [1.801, 5.367, 19.754], [8.106, 5.175, 17.743], [1.897, 1.911, 21.914], [9.733, 7.162, 23.017], [1.712, 8.928, 19.841], [5.777, 5.41, 23.39], [1.882, 7.216, 17.707], [4.48, 7.16, 23.02], [5.732, 3.66, 21.436], [8.074, 1.836, 17.848], [1.316, 4.447, 17.34], [0.29, 3.176, 15.231], [3.335, 8.911, 23.442], [4.039, 10.151, 18.389], [0.528, 1.912, 23.385], [6.931, 1.93, 19.837], [2.993, 0.37, 16.128], [9.04, 11.014, 18.956], [0.447, 3.855, 19.231], [3.008, 10.661, 21.63], [8.257, 10.662, 21.633], [5.776, 8.911, 23.395], [2.384, 1.411, 13.753], [2.895, 6.724, 14.179], [0.404, 9.338, 12.372], [3.954, 10.241, 14.046], [4.056, 3.552, 17.402], [0.046, 5.024, 12.715], [6.795, 3.49, 17.725], [0.567, 0.976, 15.438], [10.463, 1.216, 11.228], [4.51, 5.377, 19.306], [5.424, 6.41, 14.18], [8.145, 9.276, 17.525], [5.149, 4.082, 15.298], [1.052, 10.103, 17.417], [8.813, 0.822, 16.332], [9.767, 5.657, 19.087], [7.554, 10.014, 13.66], [3.91, 2.507, 11.844], [6.936, 8.737, 15.65], [4.454, 1.94, 19.282]]}, "run_times": ["melt and quench of 2 cells with the learned potential PET-MAD, 64 runs (164 atoms): 2,331 to 5,099 s each on 4 vCPUs (AMD EPYC, Intel Xeon).", "r²SCAN relaxation in VASP, 128 runs (164 atoms): 930 to 4,250 s each on 16 vCPUs (AMD EPYC, Intel Xeon).", "HSE06 single point in VASP, 4 runs (164 atoms): 1,273 to 1,551 s each on 16 vCPUs (AMD EPYC)."]}